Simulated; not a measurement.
{"formula": "MnCu3", "space_group": "I4/mmm", "property": "electric field gradients and quadrupole couplings", "method": {"name": "r²SCAN", "program": "dft", "known_error": "In our tests on 74 crystals, none a known magnet or with a U, 83 quadrupole couplings lay typically 10% from the measured ones, but small ones can be far off, and in four salts with nearly degenerate d orbitals Fe's Mössbauer splittings were mostly 1.6 to 3 times too large."}, "notes": ["The gradients are for atoms at rest. Vzz is the tensor's principal value of largest size. A coupling is the size of eQVzz/h, for the isotope's tabulated quadrupole moment Q (Stone, IAEA, INDC(NDS)-0833, 2021). A site's number counts its element's sites in the structure's order.", "The gradients are those of the magnetic state, whose order, uneven filling of the orbitals or slight distortion can give a site a gradient or an asymmetry that the structure's symmetry forbids. Where it makes a site's atoms differ, the largest is given. An NQR line leaves out the hyperfine field of that order, which would split it.", "The remaining notes are on the crystal's structure and ground state.", "r²SCAN can give a metal moments that are too large, or that the real one lacks, and can choose the wrong order."], "caution": "Some of these results are doubtful; see the notes after them.", "structure": {"cell": {"a": 3.67, "c": 14.676}, "sites": [["Mn", "4e", 0, 0, 0.1256], ["Cu", "4c", 0, 0.5, 0], ["Cu", "4d", 0, 0.5, 0.25], ["Cu", "4e", 0, 0, 0.3758]], "relaxed_in": "r²SCAN", "starting_structure": "a calculated one from the Alexandria database"}, "values": {"sites": {"Mn": {"Vzz_1e21_V_per_m2": 0.69, "asymmetry": 0.0, "isotope": "55Mn", "quadrupole_coupling_size_MHz": 5.53, "highest_NQR_line_MHz": 1.66}, "Cu1": {"Vzz_1e21_V_per_m2": 0.91, "asymmetry": 0.36, "Vzz_axis": "at right angles to c", "isotope": "63Cu", "quadrupole_coupling_size_MHz": 4.82, "highest_NQR_line_MHz": 2.46}, "Cu2": {"Vzz_1e21_V_per_m2": -0.7, "asymmetry": 0.0, "Vzz_axis": "along c", "isotope": "63Cu", "quadrupole_coupling_size_MHz": 3.72, "highest_NQR_line_MHz": 1.86}, "Cu3": {"Vzz_1e21_V_per_m2": -0.45, "asymmetry": 0.0, "Vzz_axis": "along c", "isotope": "63Cu", "quadrupole_coupling_size_MHz": 2.41, "highest_NQR_line_MHz": 1.21}}}, "ground_state": {"method": "r²SCAN", "program": "dft", "energy_above_hull_meV_per_atom": 25, "magnetic_order": "antiferromagnetic"}, "notes_on_the_results": {"notes": ["At Cu3, a coarser mesh of k-points changes the gradient by 9%.", "By Löwdin's projections, Cu1's d orbitals hold 9.76 electrons, and dxy + dx²−y² − (dxz + dyz)/2 − dz² is +0.01, with z along the axis of Vzz; Cu2's d orbitals hold 9.77 electrons, and dxy + dx²−y² − (dxz + dyz)/2 − dz² is 0.00, with z along the axis of Vzz; Cu3's d orbitals hold 9.76 electrons, and dxy + dx²−y² − (dxz + dyz)/2 − dz² is −0.01, with z along the axis of Vzz. These counts move charge from anions to cations, so they compare only between sites with like neighbours, and to about 0.03 electron. A positive imbalance makes Vzz more positive, but uneven p orbitals, which aren't counted, often outweigh it.", "At Mn, a coarser mesh of k-points may change the gradient by up to a quarter, or by 0.04 × 10²¹ V/m² where it is small."]}, "run_times": {"this_property": ["r²SCAN single point with electric field gradients, 2 runs (16 atoms, spin-polarised): 47 s (484 k-points) and 65 s (864 k-points) on 16 vCPUs (AMD EPYC).", "r²SCAN single point (16 atoms, 484 k-points, spin-polarised): 60 s on 16 vCPUs (AMD EPYC).", "Together these used 46 vCPU-minutes."]}}